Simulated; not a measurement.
{"series": "the Al vacancy in a stack of Al₀.₂₅Ga₀.₇₅N on GaN(0001), by its depth at interface 2, the N face, (000-1), of GaN against Al₀.₂₅Ga₀.₇₅N", "what_changes": "its depth, and with it the local bonds and strain, and the potential of any built-in field, which in a glass is an accident of this small cell", "about": "These values are gathered from the members' own records, and the series may have further members that aren't given here. A pair of members is compared in the methods that have both. The methods disagree on it if two put it in opposite orders, each by more than any stated margin, and it's otherwise too close to tell if one is within that margin. Signs are counted likewise. A percentage is null where the mean size is within the margin. Agreement between methods doesn't show that they're right.", "quantities": [{"quantity": "the level +4/+3, in eV over the valence edge of GaN", "methods_and_checks": ["Plane-wave PAW DFT, with waves that fade out about a cutoff of 510 eV and end at 561, the one k-point (¼, ¼, ¼) and 0.01 eV of Gaussian smearing. The meta-GGA r²SCAN and the screened hybrid HSE06 each relaxed all the atoms, at a fixed lattice. Each cell is a periodic stack of 200 to 350 atoms or so, and a charge's images are corrected for in a model of layered dielectrics. Each charge has the lowest form that a search found near that site with the charge kept at the defect. Where a level lies outside the stack's gap, one of its charges is only metastable, and may lie several eV over a form that gives its carrier to the bands. A layer's band edges are calculated apart, in the same functional on a k-mesh, and lined up by the potential at its inner atoms. They are the bulk material's, and lack a thin layer's confinement, though a monolayer's are those of the lone sheet. A crystal's have r²SCAN's shift from spin–orbit coupling, which nothing else has, and a glass's lie in the tails of its bands. Against 10 measured levels of dangling bonds at Si and SiC under SiO₂, HSE06 was 0.58 eV off on average (28% of the gap). That failed our check, as it did no better between like cases than predicting no change. On Si its +1/0 levels were on average 0.31 eV too low (28%), and its 0/−1 levels 0.13 eV too high (12%). On SiC those of a C adatom over a second-layer C, which may not be the measured centre, were 2.01 eV too high (62%). Against 46 measured levels of main-group defects in bulk crystals, placed in the middle of such stacks' channels, HSE06 gave a value for 43, and was 0.13 eV off on average (7% of the gap). That missed our marks, but beat predicting no change between like cases. Against 24 measured levels of transition metals placed likewise, HSE06 was 0.18 eV off on average (13% of the gap). That passed our check. Against 7 measured valence offsets of heterojunctions, HSE06 was 0.12 eV off on average (23% of their size). That missed our marks, but beat predicting no change between like cases. HSE06's isotropic hyperfine couplings were a median of 22% from 9 measured ones. That missed our marks, but beat predicting no change between like cases."], "members": [{"member": "6.1 Å into the Al₀.₂₅Ga₀.₇₅N from interface 2, the N face, (000-1), of GaN against Al₀.₂₅Ga₀.₇₅N (at Al243, which was bonded to four N)", "note": "In HSE06's charge +4, +3 and +2 a neighbouring N has moved into the vacant site and left its own, which makes another defect. So a level between such a charge and another joins two different defects. In a cell of twice the area, charge −3 relaxed to other bonds, which is part of its change there.", "HSE06": -0.04, "HISS": 0.38, "TASK": -0.58, "r²SCAN": -0.54}, {"member": "3.5 Å into the Al₀.₂₅Ga₀.₇₅N from interface 2, the N face, (000-1), of GaN against Al₀.₂₅Ga₀.₇₅N (at Al274, which was bonded to four N)", "note": "In HSE06's charge +4, +3 and +2 a neighbouring N has moved into the vacant site and left its own, which makes another defect. So a level between such a charge and another joins two different defects. ", "HSE06": 0.01, "HISS": 0.44, "TASK": -0.53, "r²SCAN": -0.49}, {"member": "1.0 Å into the Al₀.₂₅Ga₀.₇₅N from interface 2, the N face, (000-1), of GaN against Al₀.₂₅Ga₀.₇₅N (at Al307, which was bonded to four N)", "note": "In HSE06's charge +4, +3 and +2 a neighbouring N has moved into the vacant site and left its own, which makes another defect. So a level between such a charge and another joins two different defects. In charge +4 the atoms ended in different forms in HSE06 and r²SCAN, so part of their difference is one of structure. ", "HSE06": 0.03, "HISS": 0.22, "TASK": -0.73, "r²SCAN": -0.48}], "agreement": {"margin": 0.05, "HISS against HSE06": {"on_each_member's_sign": {"agree": 0, "disagree": 0, "too_close_to_tell": 3}, "on_each_pair's_order": {"agree": 0, "disagree": 1, "too_close_to_tell": 2}, "mean_difference": 0.347, "mean_absolute_difference_as_percent_of_the_mean_size": null, "mean_absolute_difference_in_changes_between_members_as_percent_of_their_mean_size": null}, "TASK against HSE06": {"on_each_member's_sign": {"agree": 0, "disagree": 0, "too_close_to_tell": 3}, "on_each_pair's_order": {"agree": 0, "disagree": 1, "too_close_to_tell": 2}, "mean_difference": -0.613, "mean_absolute_difference_as_percent_of_the_mean_size": null, "mean_absolute_difference_in_changes_between_members_as_percent_of_their_mean_size": null}, "r²SCAN against HSE06": {"on_each_member's_sign": {"agree": 0, "disagree": 0, "too_close_to_tell": 3}, "on_each_pair's_order": {"agree": 1, "disagree": 0, "too_close_to_tell": 2}, "mean_difference": -0.503, "mean_absolute_difference_as_percent_of_the_mean_size": null, "mean_absolute_difference_in_changes_between_members_as_percent_of_their_mean_size": null}}}, {"quantity": "the level +3/+2, in eV over the valence edge of GaN", "methods_and_checks": ["Plane-wave PAW DFT, with waves that fade out about a cutoff of 510 eV and end at 561, the one k-point (¼, ¼, ¼) and 0.01 eV of Gaussian smearing. The meta-GGA r²SCAN and the screened hybrid HSE06 each relaxed all the atoms, at a fixed lattice. Each cell is a periodic stack of 200 to 350 atoms or so, and a charge's images are corrected for in a model of layered dielectrics. Each charge has the lowest form that a search found near that site with the charge kept at the defect. Where a level lies outside the stack's gap, one of its charges is only metastable, and may lie several eV over a form that gives its carrier to the bands. A layer's band edges are calculated apart, in the same functional on a k-mesh, and lined up by the potential at its inner atoms. They are the bulk material's, and lack a thin layer's confinement, though a monolayer's are those of the lone sheet. A crystal's have r²SCAN's shift from spin–orbit coupling, which nothing else has, and a glass's lie in the tails of its bands. Against 10 measured levels of dangling bonds at Si and SiC under SiO₂, HSE06 was 0.58 eV off on average (28% of the gap). That failed our check, as it did no better between like cases than predicting no change. On Si its +1/0 levels were on average 0.31 eV too low (28%), and its 0/−1 levels 0.13 eV too high (12%). On SiC those of a C adatom over a second-layer C, which may not be the measured centre, were 2.01 eV too high (62%). Against 46 measured levels of main-group defects in bulk crystals, placed in the middle of such stacks' channels, HSE06 gave a value for 43, and was 0.13 eV off on average (7% of the gap). That missed our marks, but beat predicting no change between like cases. Against 24 measured levels of transition metals placed likewise, HSE06 was 0.18 eV off on average (13% of the gap). That passed our check. Against 7 measured valence offsets of heterojunctions, HSE06 was 0.12 eV off on average (23% of their size). That missed our marks, but beat predicting no change between like cases. HSE06's isotropic hyperfine couplings were a median of 22% from 9 measured ones. That missed our marks, but beat predicting no change between like cases."], "members": [{"member": "6.1 Å into the Al₀.₂₅Ga₀.₇₅N from interface 2, the N face, (000-1), of GaN against Al₀.₂₅Ga₀.₇₅N (at Al243, which was bonded to four N)", "note": "In HSE06 these two charges are never the lowest together. In HSE06's charge +4, +3 and +2 a neighbouring N has moved into the vacant site and left its own, which makes another defect. So a level between such a charge and another joins two different defects. In a cell of twice the area, charge −3 relaxed to other bonds, which is part of its change there.", "HSE06": 0.92, "HISS": 1.55, "TASK": 0.64, "r²SCAN": 0.36}, {"member": "3.5 Å into the Al₀.₂₅Ga₀.₇₅N from interface 2, the N face, (000-1), of GaN against Al₀.₂₅Ga₀.₇₅N (at Al274, which was bonded to four N)", "note": "In HSE06 these two charges are never the lowest together. In HSE06's charge +4, +3 and +2 a neighbouring N has moved into the vacant site and left its own, which makes another defect. So a level between such a charge and another joins two different defects. ", "HSE06": 0.87, "HISS": 1.49, "TASK": 0.59, "r²SCAN": 0.31}, {"member": "1.0 Å into the Al₀.₂₅Ga₀.₇₅N from interface 2, the N face, (000-1), of GaN against Al₀.₂₅Ga₀.₇₅N (at Al307, which was bonded to four N)", "note": "In HSE06 these two charges are never the lowest together. In HSE06's charge +4, +3 and +2 a neighbouring N has moved into the vacant site and left its own, which makes another defect. So a level between such a charge and another joins two different defects. In charge +4 the atoms ended in different forms in HSE06 and r²SCAN, so part of their difference is one of structure. ", "HSE06": 0.93, "HISS": 1.56, "TASK": 0.65, "r²SCAN": 0.37}], "agreement": {"margin": 0.05, "HISS against HSE06": {"on_each_member's_sign": {"agree": 3, "disagree": 0}, "on_each_pair's_order": {"agree": 1, "disagree": 0, "too_close_to_tell": 2}, "mean_difference": 0.627, "mean_absolute_difference_as_percent_of_the_mean_size": 69.1, "mean_absolute_difference_in_changes_between_members_as_percent_of_their_mean_size": null}, "TASK against HSE06": {"on_each_member's_sign": {"agree": 3, "disagree": 0}, "on_each_pair's_order": {"agree": 1, "disagree": 0, "too_close_to_tell": 2}, "mean_difference": -0.28, "mean_absolute_difference_as_percent_of_the_mean_size": 30.9, "mean_absolute_difference_in_changes_between_members_as_percent_of_their_mean_size": null}, "r²SCAN against HSE06": {"on_each_member's_sign": {"agree": 3, "disagree": 0}, "on_each_pair's_order": {"agree": 1, "disagree": 0, "too_close_to_tell": 2}, "mean_difference": -0.56, "mean_absolute_difference_as_percent_of_the_mean_size": 61.8, "mean_absolute_difference_in_changes_between_members_as_percent_of_their_mean_size": null}}}, {"quantity": "the level +3/0, in eV over the valence edge of GaN", "methods_and_checks": ["Plane-wave PAW DFT, with waves that fade out about a cutoff of 510 eV and end at 561, the one k-point (¼, ¼, ¼) and 0.01 eV of Gaussian smearing. The meta-GGA r²SCAN and the screened hybrid HSE06 each relaxed all the atoms, at a fixed lattice. Each cell is a periodic stack of 200 to 350 atoms or so, and a charge's images are corrected for in a model of layered dielectrics. Each charge has the lowest form that a search found near that site with the charge kept at the defect. Where a level lies outside the stack's gap, one of its charges is only metastable, and may lie several eV over a form that gives its carrier to the bands. A layer's band edges are calculated apart, in the same functional on a k-mesh, and lined up by the potential at its inner atoms. They are the bulk material's, and lack a thin layer's confinement, though a monolayer's are those of the lone sheet. A crystal's have r²SCAN's shift from spin–orbit coupling, which nothing else has, and a glass's lie in the tails of its bands. Against 10 measured levels of dangling bonds at Si and SiC under SiO₂, HSE06 was 0.58 eV off on average (28% of the gap). That failed our check, as it did no better between like cases than predicting no change. On Si its +1/0 levels were on average 0.31 eV too low (28%), and its 0/−1 levels 0.13 eV too high (12%). On SiC those of a C adatom over a second-layer C, which may not be the measured centre, were 2.01 eV too high (62%). Against 46 measured levels of main-group defects in bulk crystals, placed in the middle of such stacks' channels, HSE06 gave a value for 43, and was 0.13 eV off on average (7% of the gap). That missed our marks, but beat predicting no change between like cases. Against 24 measured levels of transition metals placed likewise, HSE06 was 0.18 eV off on average (13% of the gap). That passed our check. Against 7 measured valence offsets of heterojunctions, HSE06 was 0.12 eV off on average (23% of their size). That missed our marks, but beat predicting no change between like cases. HSE06's isotropic hyperfine couplings were a median of 22% from 9 measured ones. That missed our marks, but beat predicting no change between like cases."], "members": [{"member": "6.1 Å into the Al₀.₂₅Ga₀.₇₅N from interface 2, the N face, (000-1), of GaN against Al₀.₂₅Ga₀.₇₅N (at Al243, which was bonded to four N)", "note": "In HSE06's charge +4, +3 and +2 a neighbouring N has moved into the vacant site and left its own, which makes another defect. So a level between such a charge and another joins two different defects. In a cell of twice the area, charge −3 relaxed to other bonds, which is part of its change there.", "HSE06": 0.83, "HISS": 1.08, "TASK": 0.08, "r²SCAN": 0.09}, {"member": "3.5 Å into the Al₀.₂₅Ga₀.₇₅N from interface 2, the N face, (000-1), of GaN against Al₀.₂₅Ga₀.₇₅N (at Al274, which was bonded to four N)", "note": "In HSE06's charge +4, +3 and +2 a neighbouring N has moved into the vacant site and left its own, which makes another defect. So a level between such a charge and another joins two different defects. ", "HSE06": 0.83, "HISS": 1.07, "TASK": 0.08, "r²SCAN": 0.09}, {"member": "1.0 Å into the Al₀.₂₅Ga₀.₇₅N from interface 2, the N face, (000-1), of GaN against Al₀.₂₅Ga₀.₇₅N (at Al307, which was bonded to four N)", "note": "In HSE06's charge +4, +3 and +2 a neighbouring N has moved into the vacant site and left its own, which makes another defect. So a level between such a charge and another joins two different defects. In charge +4 the atoms ended in different forms in HSE06 and r²SCAN, so part of their difference is one of structure. ", "HSE06": 0.85, "HISS": 1.09, "TASK": 0.11, "r²SCAN": 0.11}], "agreement": {"margin": 0.05, "HISS against HSE06": {"on_each_member's_sign": {"agree": 3, "disagree": 0}, "on_each_pair's_order": {"agree": 0, "disagree": 0, "too_close_to_tell": 3}, "mean_difference": 0.243, "mean_absolute_difference_as_percent_of_the_mean_size": 29.1, "mean_absolute_difference_in_changes_between_members_as_percent_of_their_mean_size": null}, "TASK against HSE06": {"on_each_member's_sign": {"agree": 3, "disagree": 0}, "on_each_pair's_order": {"agree": 0, "disagree": 0, "too_close_to_tell": 3}, "mean_difference": -0.747, "mean_absolute_difference_as_percent_of_the_mean_size": 89.2, "mean_absolute_difference_in_changes_between_members_as_percent_of_their_mean_size": null}, "r²SCAN against HSE06": {"on_each_member's_sign": {"agree": 3, "disagree": 0}, "on_each_pair's_order": {"agree": 0, "disagree": 0, "too_close_to_tell": 3}, "mean_difference": -0.74, "mean_absolute_difference_as_percent_of_the_mean_size": 88.4, "mean_absolute_difference_in_changes_between_members_as_percent_of_their_mean_size": null}}}, {"quantity": "the level +2/+1, in eV over the valence edge of GaN", "methods_and_checks": ["Plane-wave PAW DFT, with waves that fade out about a cutoff of 510 eV and end at 561, the one k-point (¼, ¼, ¼) and 0.01 eV of Gaussian smearing. The meta-GGA r²SCAN and the screened hybrid HSE06 each relaxed all the atoms, at a fixed lattice. Each cell is a periodic stack of 200 to 350 atoms or so, and a charge's images are corrected for in a model of layered dielectrics. Each charge has the lowest form that a search found near that site with the charge kept at the defect. Where a level lies outside the stack's gap, one of its charges is only metastable, and may lie several eV over a form that gives its carrier to the bands. A layer's band edges are calculated apart, in the same functional on a k-mesh, and lined up by the potential at its inner atoms. They are the bulk material's, and lack a thin layer's confinement, though a monolayer's are those of the lone sheet. A crystal's have r²SCAN's shift from spin–orbit coupling, which nothing else has, and a glass's lie in the tails of its bands. Against 10 measured levels of dangling bonds at Si and SiC under SiO₂, HSE06 was 0.58 eV off on average (28% of the gap). That failed our check, as it did no better between like cases than predicting no change. On Si its +1/0 levels were on average 0.31 eV too low (28%), and its 0/−1 levels 0.13 eV too high (12%). On SiC those of a C adatom over a second-layer C, which may not be the measured centre, were 2.01 eV too high (62%). Against 46 measured levels of main-group defects in bulk crystals, placed in the middle of such stacks' channels, HSE06 gave a value for 43, and was 0.13 eV off on average (7% of the gap). That missed our marks, but beat predicting no change between like cases. Against 24 measured levels of transition metals placed likewise, HSE06 was 0.18 eV off on average (13% of the gap). That passed our check. Against 7 measured valence offsets of heterojunctions, HSE06 was 0.12 eV off on average (23% of their size). That missed our marks, but beat predicting no change between like cases. HSE06's isotropic hyperfine couplings were a median of 22% from 9 measured ones. That missed our marks, but beat predicting no change between like cases."], "members": [{"member": "6.1 Å into the Al₀.₂₅Ga₀.₇₅N from interface 2, the N face, (000-1), of GaN against Al₀.₂₅Ga₀.₇₅N (at Al243, which was bonded to four N)", "note": "In HSE06 these two charges are never the lowest together. In HSE06's charge +4, +3 and +2 a neighbouring N has moved into the vacant site and left its own, which makes another defect. So a level between such a charge and another joins two different defects. In a cell of twice the area, charge −3 relaxed to other bonds, which is part of its change there.", "HSE06": 0.94, "HISS": 0.31, "TASK": -0.38, "r²SCAN": -0.06}, {"member": "3.5 Å into the Al₀.₂₅Ga₀.₇₅N from interface 2, the N face, (000-1), of GaN against Al₀.₂₅Ga₀.₇₅N (at Al274, which was bonded to four N)", "note": "In HSE06 these two charges are never the lowest together. In HSE06's charge +4, +3 and +2 a neighbouring N has moved into the vacant site and left its own, which makes another defect. So a level between such a charge and another joins two different defects. ", "HSE06": 0.96, "HISS": 0.33, "TASK": -0.33, "r²SCAN": -0.04}, {"member": "1.0 Å into the Al₀.₂₅Ga₀.₇₅N from interface 2, the N face, (000-1), of GaN against Al₀.₂₅Ga₀.₇₅N (at Al307, which was bonded to four N)", "note": "In HSE06 these two charges are never the lowest together. In HSE06's charge +4, +3 and +2 a neighbouring N has moved into the vacant site and left its own, which makes another defect. So a level between such a charge and another joins two different defects. In charge +4 the atoms ended in different forms in HSE06 and r²SCAN, so part of their difference is one of structure. ", "HSE06": 0.94, "HISS": 0.29, "TASK": -0.34, "r²SCAN": -0.05}], "agreement": {"margin": 0.05, "HISS against HSE06": {"on_each_member's_sign": {"agree": 3, "disagree": 0}, "on_each_pair's_order": {"agree": 0, "disagree": 0, "too_close_to_tell": 3}, "mean_difference": -0.637, "mean_absolute_difference_as_percent_of_the_mean_size": 67.3, "mean_absolute_difference_in_changes_between_members_as_percent_of_their_mean_size": null}, "TASK against HSE06": {"on_each_member's_sign": {"agree": 0, "disagree": 3}, "on_each_pair's_order": {"agree": 0, "disagree": 0, "too_close_to_tell": 3}, "mean_difference": -1.3, "mean_absolute_difference_as_percent_of_the_mean_size": 137.0, "mean_absolute_difference_in_changes_between_members_as_percent_of_their_mean_size": null}, "r²SCAN against HSE06": {"on_each_member's_sign": {"agree": 0, "disagree": 1, "too_close_to_tell": 2}, "on_each_pair's_order": {"agree": 0, "disagree": 0, "too_close_to_tell": 3}, "mean_difference": -0.997, "mean_absolute_difference_as_percent_of_the_mean_size": 105.3, "mean_absolute_difference_in_changes_between_members_as_percent_of_their_mean_size": null}}}, {"quantity": "the level +1/0, in eV over the valence edge of GaN", "methods_and_checks": ["Plane-wave PAW DFT, with waves that fade out about a cutoff of 510 eV and end at 561, the one k-point (¼, ¼, ¼) and 0.01 eV of Gaussian smearing. The meta-GGA r²SCAN and the screened hybrid HSE06 each relaxed all the atoms, at a fixed lattice. Each cell is a periodic stack of 200 to 350 atoms or so, and a charge's images are corrected for in a model of layered dielectrics. Each charge has the lowest form that a search found near that site with the charge kept at the defect. Where a level lies outside the stack's gap, one of its charges is only metastable, and may lie several eV over a form that gives its carrier to the bands. A layer's band edges are calculated apart, in the same functional on a k-mesh, and lined up by the potential at its inner atoms. They are the bulk material's, and lack a thin layer's confinement, though a monolayer's are those of the lone sheet. A crystal's have r²SCAN's shift from spin–orbit coupling, which nothing else has, and a glass's lie in the tails of its bands. Against 10 measured levels of dangling bonds at Si and SiC under SiO₂, HSE06 was 0.58 eV off on average (28% of the gap). That failed our check, as it did no better between like cases than predicting no change. On Si its +1/0 levels were on average 0.31 eV too low (28%), and its 0/−1 levels 0.13 eV too high (12%). On SiC those of a C adatom over a second-layer C, which may not be the measured centre, were 2.01 eV too high (62%). Against 46 measured levels of main-group defects in bulk crystals, placed in the middle of such stacks' channels, HSE06 gave a value for 43, and was 0.13 eV off on average (7% of the gap). That missed our marks, but beat predicting no change between like cases. Against 24 measured levels of transition metals placed likewise, HSE06 was 0.18 eV off on average (13% of the gap). That passed our check. Against 7 measured valence offsets of heterojunctions, HSE06 was 0.12 eV off on average (23% of their size). That missed our marks, but beat predicting no change between like cases. HSE06's isotropic hyperfine couplings were a median of 22% from 9 measured ones. That missed our marks, but beat predicting no change between like cases."], "members": [{"member": "6.1 Å into the Al₀.₂₅Ga₀.₇₅N from interface 2, the N face, (000-1), of GaN against Al₀.₂₅Ga₀.₇₅N (at Al243, which was bonded to four N)", "note": "In HSE06 these two charges are never the lowest together. In HSE06's charge +4, +3 and +2 a neighbouring N has moved into the vacant site and left its own, which makes another defect. So a level between such a charge and another joins two different defects. In a cell of twice the area, charge −3 relaxed to other bonds, which is part of its change there.", "HSE06": 0.64, "HISS": 1.37, "TASK": -0.03, "r²SCAN": -0.03}, {"member": "3.5 Å into the Al₀.₂₅Ga₀.₇₅N from interface 2, the N face, (000-1), of GaN against Al₀.₂₅Ga₀.₇₅N (at Al274, which was bonded to four N)", "note": "In HSE06 these two charges are never the lowest together. In HSE06's charge +4, +3 and +2 a neighbouring N has moved into the vacant site and left its own, which makes another defect. So a level between such a charge and another joins two different defects. ", "HSE06": 0.66, "HISS": 1.39, "TASK": -0.01, "r²SCAN": -0.01}, {"member": "1.0 Å into the Al₀.₂₅Ga₀.₇₅N from interface 2, the N face, (000-1), of GaN against Al₀.₂₅Ga₀.₇₅N (at Al307, which was bonded to four N)", "note": "In HSE06 these two charges are never the lowest together. In HSE06's charge +4, +3 and +2 a neighbouring N has moved into the vacant site and left its own, which makes another defect. So a level between such a charge and another joins two different defects. In charge +4 the atoms ended in different forms in HSE06 and r²SCAN, so part of their difference is one of structure. ", "HSE06": 0.69, "HISS": 1.42, "TASK": 0.02, "r²SCAN": 0.01}], "agreement": {"margin": 0.05, "HISS against HSE06": {"on_each_member's_sign": {"agree": 3, "disagree": 0}, "on_each_pair's_order": {"agree": 0, "disagree": 0, "too_close_to_tell": 3}, "mean_difference": 0.73, "mean_absolute_difference_as_percent_of_the_mean_size": 110.1, "mean_absolute_difference_in_changes_between_members_as_percent_of_their_mean_size": null}, "TASK against HSE06": {"on_each_member's_sign": {"agree": 0, "disagree": 0, "too_close_to_tell": 3}, "on_each_pair's_order": {"agree": 0, "disagree": 0, "too_close_to_tell": 3}, "mean_difference": -0.67, "mean_absolute_difference_as_percent_of_the_mean_size": 101.0, "mean_absolute_difference_in_changes_between_members_as_percent_of_their_mean_size": null}, "r²SCAN against HSE06": {"on_each_member's_sign": {"agree": 0, "disagree": 0, "too_close_to_tell": 3}, "on_each_pair's_order": {"agree": 0, "disagree": 0, "too_close_to_tell": 3}, "mean_difference": -0.673, "mean_absolute_difference_as_percent_of_the_mean_size": 101.5, "mean_absolute_difference_in_changes_between_members_as_percent_of_their_mean_size": null}}}, {"quantity": "the level 0/−1, in eV over the valence edge of GaN", "methods_and_checks": ["Plane-wave PAW DFT, with waves that fade out about a cutoff of 510 eV and end at 561, the one k-point (¼, ¼, ¼) and 0.01 eV of Gaussian smearing. The meta-GGA r²SCAN and the screened hybrid HSE06 each relaxed all the atoms, at a fixed lattice. Each cell is a periodic stack of 200 to 350 atoms or so, and a charge's images are corrected for in a model of layered dielectrics. Each charge has the lowest form that a search found near that site with the charge kept at the defect. Where a level lies outside the stack's gap, one of its charges is only metastable, and may lie several eV over a form that gives its carrier to the bands. A layer's band edges are calculated apart, in the same functional on a k-mesh, and lined up by the potential at its inner atoms. They are the bulk material's, and lack a thin layer's confinement, though a monolayer's are those of the lone sheet. A crystal's have r²SCAN's shift from spin–orbit coupling, which nothing else has, and a glass's lie in the tails of its bands. Against 10 measured levels of dangling bonds at Si and SiC under SiO₂, HSE06 was 0.58 eV off on average (28% of the gap). That failed our check, as it did no better between like cases than predicting no change. On Si its +1/0 levels were on average 0.31 eV too low (28%), and its 0/−1 levels 0.13 eV too high (12%). On SiC those of a C adatom over a second-layer C, which may not be the measured centre, were 2.01 eV too high (62%). Against 46 measured levels of main-group defects in bulk crystals, placed in the middle of such stacks' channels, HSE06 gave a value for 43, and was 0.13 eV off on average (7% of the gap). That missed our marks, but beat predicting no change between like cases. Against 24 measured levels of transition metals placed likewise, HSE06 was 0.18 eV off on average (13% of the gap). That passed our check. Against 7 measured valence offsets of heterojunctions, HSE06 was 0.12 eV off on average (23% of their size). That missed our marks, but beat predicting no change between like cases. HSE06's isotropic hyperfine couplings were a median of 22% from 9 measured ones. That missed our marks, but beat predicting no change between like cases."], "members": [{"member": "6.1 Å into the Al₀.₂₅Ga₀.₇₅N from interface 2, the N face, (000-1), of GaN against Al₀.₂₅Ga₀.₇₅N (at Al243, which was bonded to four N)", "note": "In HSE06's charge +4, +3 and +2 a neighbouring N has moved into the vacant site and left its own, which makes another defect. So a level between such a charge and another joins two different defects. In a cell of twice the area, charge −3 relaxed to other bonds, which is part of its change there.", "HSE06": 1.35, "HISS": 1.61, "TASK": 0.85, "r²SCAN": 0.9}, {"member": "3.5 Å into the Al₀.₂₅Ga₀.₇₅N from interface 2, the N face, (000-1), of GaN against Al₀.₂₅Ga₀.₇₅N (at Al274, which was bonded to four N)", "note": "In HSE06's charge +4, +3 and +2 a neighbouring N has moved into the vacant site and left its own, which makes another defect. So a level between such a charge and another joins two different defects. ", "HSE06": 1.37, "HISS": 1.63, "TASK": 0.87, "r²SCAN": 0.92}, {"member": "1.0 Å into the Al₀.₂₅Ga₀.₇₅N from interface 2, the N face, (000-1), of GaN against Al₀.₂₅Ga₀.₇₅N (at Al307, which was bonded to four N)", "note": "In HSE06's charge +4, +3 and +2 a neighbouring N has moved into the vacant site and left its own, which makes another defect. So a level between such a charge and another joins two different defects. In charge +4 the atoms ended in different forms in HSE06 and r²SCAN, so part of their difference is one of structure. ", "HSE06": 1.37, "HISS": 1.61, "TASK": 0.89, "r²SCAN": 0.94}], "agreement": {"margin": 0.05, "HISS against HSE06": {"on_each_member's_sign": {"agree": 3, "disagree": 0}, "on_each_pair's_order": {"agree": 0, "disagree": 0, "too_close_to_tell": 3}, "mean_difference": 0.253, "mean_absolute_difference_as_percent_of_the_mean_size": 18.6, "mean_absolute_difference_in_changes_between_members_as_percent_of_their_mean_size": null}, "TASK against HSE06": {"on_each_member's_sign": {"agree": 3, "disagree": 0}, "on_each_pair's_order": {"agree": 0, "disagree": 0, "too_close_to_tell": 3}, "mean_difference": -0.493, "mean_absolute_difference_as_percent_of_the_mean_size": 36.2, "mean_absolute_difference_in_changes_between_members_as_percent_of_their_mean_size": null}, "r²SCAN against HSE06": {"on_each_member's_sign": {"agree": 3, "disagree": 0}, "on_each_pair's_order": {"agree": 0, "disagree": 0, "too_close_to_tell": 3}, "mean_difference": -0.443, "mean_absolute_difference_as_percent_of_the_mean_size": 32.5, "mean_absolute_difference_in_changes_between_members_as_percent_of_their_mean_size": null}}}, {"quantity": "the level −1/−2, in eV over the valence edge of GaN", "methods_and_checks": ["Plane-wave PAW DFT, with waves that fade out about a cutoff of 510 eV and end at 561, the one k-point (¼, ¼, ¼) and 0.01 eV of Gaussian smearing. The meta-GGA r²SCAN and the screened hybrid HSE06 each relaxed all the atoms, at a fixed lattice. Each cell is a periodic stack of 200 to 350 atoms or so, and a charge's images are corrected for in a model of layered dielectrics. Each charge has the lowest form that a search found near that site with the charge kept at the defect. Where a level lies outside the stack's gap, one of its charges is only metastable, and may lie several eV over a form that gives its carrier to the bands. A layer's band edges are calculated apart, in the same functional on a k-mesh, and lined up by the potential at its inner atoms. They are the bulk material's, and lack a thin layer's confinement, though a monolayer's are those of the lone sheet. A crystal's have r²SCAN's shift from spin–orbit coupling, which nothing else has, and a glass's lie in the tails of its bands. Against 10 measured levels of dangling bonds at Si and SiC under SiO₂, HSE06 was 0.58 eV off on average (28% of the gap). That failed our check, as it did no better between like cases than predicting no change. On Si its +1/0 levels were on average 0.31 eV too low (28%), and its 0/−1 levels 0.13 eV too high (12%). On SiC those of a C adatom over a second-layer C, which may not be the measured centre, were 2.01 eV too high (62%). Against 46 measured levels of main-group defects in bulk crystals, placed in the middle of such stacks' channels, HSE06 gave a value for 43, and was 0.13 eV off on average (7% of the gap). That missed our marks, but beat predicting no change between like cases. Against 24 measured levels of transition metals placed likewise, HSE06 was 0.18 eV off on average (13% of the gap). That passed our check. Against 7 measured valence offsets of heterojunctions, HSE06 was 0.12 eV off on average (23% of their size). That missed our marks, but beat predicting no change between like cases. HSE06's isotropic hyperfine couplings were a median of 22% from 9 measured ones. That missed our marks, but beat predicting no change between like cases."], "members": [{"member": "6.1 Å into the Al₀.₂₅Ga₀.₇₅N from interface 2, the N face, (000-1), of GaN against Al₀.₂₅Ga₀.₇₅N (at Al243, which was bonded to four N)", "note": "In HSE06's charge +4, +3 and +2 a neighbouring N has moved into the vacant site and left its own, which makes another defect. So a level between such a charge and another joins two different defects. In a cell of twice the area, charge −3 relaxed to other bonds, which is part of its change there.", "HSE06": 1.75, "HISS": 2.16, "TASK": 1.26, "r²SCAN": 1.3}, {"member": "3.5 Å into the Al₀.₂₅Ga₀.₇₅N from interface 2, the N face, (000-1), of GaN against Al₀.₂₅Ga₀.₇₅N (at Al274, which was bonded to four N)", "note": "In HSE06's charge +4, +3 and +2 a neighbouring N has moved into the vacant site and left its own, which makes another defect. So a level between such a charge and another joins two different defects. ", "HSE06": 1.76, "HISS": 2.19, "TASK": 1.28, "r²SCAN": 1.31}, {"member": "1.0 Å into the Al₀.₂₅Ga₀.₇₅N from interface 2, the N face, (000-1), of GaN against Al₀.₂₅Ga₀.₇₅N (at Al307, which was bonded to four N)", "note": "In HSE06's charge +4, +3 and +2 a neighbouring N has moved into the vacant site and left its own, which makes another defect. So a level between such a charge and another joins two different defects. In charge +4 the atoms ended in different forms in HSE06 and r²SCAN, so part of their difference is one of structure. ", "HSE06": 1.76, "HISS": 2.21, "TASK": 1.26, "r²SCAN": 1.3}], "agreement": {"margin": 0.05, "HISS against HSE06": {"on_each_member's_sign": {"agree": 3, "disagree": 0}, "on_each_pair's_order": {"agree": 0, "disagree": 0, "too_close_to_tell": 3}, "mean_difference": 0.43, "mean_absolute_difference_as_percent_of_the_mean_size": 24.5, "mean_absolute_difference_in_changes_between_members_as_percent_of_their_mean_size": null}, "TASK against HSE06": {"on_each_member's_sign": {"agree": 3, "disagree": 0}, "on_each_pair's_order": {"agree": 0, "disagree": 0, "too_close_to_tell": 3}, "mean_difference": -0.49, "mean_absolute_difference_as_percent_of_the_mean_size": 27.9, "mean_absolute_difference_in_changes_between_members_as_percent_of_their_mean_size": null}, "r²SCAN against HSE06": {"on_each_member's_sign": {"agree": 3, "disagree": 0}, "on_each_pair's_order": {"agree": 0, "disagree": 0, "too_close_to_tell": 3}, "mean_difference": -0.453, "mean_absolute_difference_as_percent_of_the_mean_size": 25.8, "mean_absolute_difference_in_changes_between_members_as_percent_of_their_mean_size": null}}}, {"quantity": "the level −2/−3, in eV over the valence edge of GaN", "methods_and_checks": ["Plane-wave PAW DFT, with waves that fade out about a cutoff of 510 eV and end at 561, the one k-point (¼, ¼, ¼) and 0.01 eV of Gaussian smearing. The meta-GGA r²SCAN and the screened hybrid HSE06 each relaxed all the atoms, at a fixed lattice. Each cell is a periodic stack of 200 to 350 atoms or so, and a charge's images are corrected for in a model of layered dielectrics. Each charge has the lowest form that a search found near that site with the charge kept at the defect. Where a level lies outside the stack's gap, one of its charges is only metastable, and may lie several eV over a form that gives its carrier to the bands. A layer's band edges are calculated apart, in the same functional on a k-mesh, and lined up by the potential at its inner atoms. They are the bulk material's, and lack a thin layer's confinement, though a monolayer's are those of the lone sheet. A crystal's have r²SCAN's shift from spin–orbit coupling, which nothing else has, and a glass's lie in the tails of its bands. Against 10 measured levels of dangling bonds at Si and SiC under SiO₂, HSE06 was 0.58 eV off on average (28% of the gap). That failed our check, as it did no better between like cases than predicting no change. On Si its +1/0 levels were on average 0.31 eV too low (28%), and its 0/−1 levels 0.13 eV too high (12%). On SiC those of a C adatom over a second-layer C, which may not be the measured centre, were 2.01 eV too high (62%). Against 46 measured levels of main-group defects in bulk crystals, placed in the middle of such stacks' channels, HSE06 gave a value for 43, and was 0.13 eV off on average (7% of the gap). That missed our marks, but beat predicting no change between like cases. Against 24 measured levels of transition metals placed likewise, HSE06 was 0.18 eV off on average (13% of the gap). That passed our check. Against 7 measured valence offsets of heterojunctions, HSE06 was 0.12 eV off on average (23% of their size). That missed our marks, but beat predicting no change between like cases. HSE06's isotropic hyperfine couplings were a median of 22% from 9 measured ones. That missed our marks, but beat predicting no change between like cases."], "members": [{"member": "6.1 Å into the Al₀.₂₅Ga₀.₇₅N from interface 2, the N face, (000-1), of GaN against Al₀.₂₅Ga₀.₇₅N (at Al243, which was bonded to four N)", "note": "In HSE06's charge +4, +3 and +2 a neighbouring N has moved into the vacant site and left its own, which makes another defect. So a level between such a charge and another joins two different defects. In a cell of twice the area, charge −3 relaxed to other bonds, which is part of its change there.", "HSE06": 2.05, "HISS": 2.51, "TASK": 1.6, "r²SCAN": 1.6}, {"member": "3.5 Å into the Al₀.₂₅Ga₀.₇₅N from interface 2, the N face, (000-1), of GaN against Al₀.₂₅Ga₀.₇₅N (at Al274, which was bonded to four N)", "note": "In HSE06's charge +4, +3 and +2 a neighbouring N has moved into the vacant site and left its own, which makes another defect. So a level between such a charge and another joins two different defects. ", "HSE06": 2.16, "HISS": 2.63, "TASK": 1.67, "r²SCAN": 1.68}, {"member": "1.0 Å into the Al₀.₂₅Ga₀.₇₅N from interface 2, the N face, (000-1), of GaN against Al₀.₂₅Ga₀.₇₅N (at Al307, which was bonded to four N)", "note": "In HSE06's charge +4, +3 and +2 a neighbouring N has moved into the vacant site and left its own, which makes another defect. So a level between such a charge and another joins two different defects. In charge +4 the atoms ended in different forms in HSE06 and r²SCAN, so part of their difference is one of structure. ", "HSE06": 2.17, "HISS": 2.64, "TASK": 1.69, "r²SCAN": 1.7}], "agreement": {"margin": 0.05, "HISS against HSE06": {"on_each_member's_sign": {"agree": 3, "disagree": 0}, "on_each_pair's_order": {"agree": 2, "disagree": 0, "too_close_to_tell": 1}, "mean_difference": 0.467, "mean_absolute_difference_as_percent_of_the_mean_size": 21.9, "mean_absolute_difference_in_changes_between_members_as_percent_of_their_mean_size": 8.3}, "TASK against HSE06": {"on_each_member's_sign": {"agree": 3, "disagree": 0}, "on_each_pair's_order": {"agree": 2, "disagree": 0, "too_close_to_tell": 1}, "mean_difference": -0.473, "mean_absolute_difference_as_percent_of_the_mean_size": 22.3, "mean_absolute_difference_in_changes_between_members_as_percent_of_their_mean_size": 33.3}, "r²SCAN against HSE06": {"on_each_member's_sign": {"agree": 3, "disagree": 0}, "on_each_pair's_order": {"agree": 2, "disagree": 0, "too_close_to_tell": 1}, "mean_difference": -0.467, "mean_absolute_difference_as_percent_of_the_mean_size": 21.9, "mean_absolute_difference_in_changes_between_members_as_percent_of_their_mean_size": 25.0}}}, {"quantity": "the formation energy of charge +4, in eV, with atoms exchanged with their elements and the Fermi level at the valence edge of GaN", "methods_and_checks": ["Plane-wave PAW DFT, with waves that fade out about a cutoff of 510 eV and end at 561, the one k-point (¼, ¼, ¼) and 0.01 eV of Gaussian smearing. The meta-GGA r²SCAN and the screened hybrid HSE06 each relaxed all the atoms, at a fixed lattice. Each cell is a periodic stack of 200 to 350 atoms or so, and a charge's images are corrected for in a model of layered dielectrics. Each charge has the lowest form that a search found near that site with the charge kept at the defect. Where a level lies outside the stack's gap, one of its charges is only metastable, and may lie several eV over a form that gives its carrier to the bands. A layer's band edges are calculated apart, in the same functional on a k-mesh, and lined up by the potential at its inner atoms. They are the bulk material's, and lack a thin layer's confinement, though a monolayer's are those of the lone sheet. A crystal's have r²SCAN's shift from spin–orbit coupling, which nothing else has, and a glass's lie in the tails of its bands. Against 10 measured levels of dangling bonds at Si and SiC under SiO₂, HSE06 was 0.58 eV off on average (28% of the gap). That failed our check, as it did no better between like cases than predicting no change. On Si its +1/0 levels were on average 0.31 eV too low (28%), and its 0/−1 levels 0.13 eV too high (12%). On SiC those of a C adatom over a second-layer C, which may not be the measured centre, were 2.01 eV too high (62%). Against 46 measured levels of main-group defects in bulk crystals, placed in the middle of such stacks' channels, HSE06 gave a value for 43, and was 0.13 eV off on average (7% of the gap). That missed our marks, but beat predicting no change between like cases. Against 24 measured levels of transition metals placed likewise, HSE06 was 0.18 eV off on average (13% of the gap). That passed our check. Against 7 measured valence offsets of heterojunctions, HSE06 was 0.12 eV off on average (23% of their size). That missed our marks, but beat predicting no change between like cases. HSE06's isotropic hyperfine couplings were a median of 22% from 9 measured ones. That missed our marks, but beat predicting no change between like cases."], "members": [{"member": "6.1 Å into the Al₀.₂₅Ga₀.₇₅N from interface 2, the N face, (000-1), of GaN against Al₀.₂₅Ga₀.₇₅N (at Al243, which was bonded to four N)", "note": "In HSE06's charge +4, +3 and +2 a neighbouring N has moved into the vacant site and left its own, which makes another defect. So a level between such a charge and another joins two different defects. In a cell of twice the area, charge −3 relaxed to other bonds, which is part of its change there.", "HSE06": 7.26, "HISS": 6.48, "r²SCAN": 9.63}, {"member": "3.5 Å into the Al₀.₂₅Ga₀.₇₅N from interface 2, the N face, (000-1), of GaN against Al₀.₂₅Ga₀.₇₅N (at Al274, which was bonded to four N)", "note": "In HSE06's charge +4, +3 and +2 a neighbouring N has moved into the vacant site and left its own, which makes another defect. So a level between such a charge and another joins two different defects. ", "HSE06": 7.21, "HISS": 6.44, "r²SCAN": 9.59}, {"member": "1.0 Å into the Al₀.₂₅Ga₀.₇₅N from interface 2, the N face, (000-1), of GaN against Al₀.₂₅Ga₀.₇₅N (at Al307, which was bonded to four N)", "note": "In HSE06's charge +4, +3 and +2 a neighbouring N has moved into the vacant site and left its own, which makes another defect. So a level between such a charge and another joins two different defects. In charge +4 the atoms ended in different forms in HSE06 and r²SCAN, so part of their difference is one of structure. ", "HSE06": 7.14, "HISS": 6.6, "r²SCAN": 9.52}], "agreement": {"margin": 0.05, "all methods": {"on_each_member's_sign": {"agree": 3, "disagree": 0}, "on_each_pair's_order": {"agree": 0, "disagree": 2, "too_close_to_tell": 1}}, "HISS against HSE06": {"on_each_member's_sign": {"agree": 3, "disagree": 0}, "on_each_pair's_order": {"agree": 0, "disagree": 2, "too_close_to_tell": 1}, "mean_difference": -0.697, "mean_absolute_difference_as_percent_of_the_mean_size": 9.7, "mean_absolute_difference_in_changes_between_members_as_percent_of_their_mean_size": 200.0}, "r²SCAN against HSE06": {"on_each_member's_sign": {"agree": 3, "disagree": 0}, "on_each_pair's_order": {"agree": 2, "disagree": 0, "too_close_to_tell": 1}, "mean_difference": 2.38, "mean_absolute_difference_as_percent_of_the_mean_size": 33.0, "mean_absolute_difference_in_changes_between_members_as_percent_of_their_mean_size": 8.3}}}, {"quantity": "the formation energy of charge +3, in eV, with atoms exchanged with their elements and the Fermi level at the valence edge of GaN", "methods_and_checks": ["Plane-wave PAW DFT, with waves that fade out about a cutoff of 510 eV and end at 561, the one k-point (¼, ¼, ¼) and 0.01 eV of Gaussian smearing. The meta-GGA r²SCAN and the screened hybrid HSE06 each relaxed all the atoms, at a fixed lattice. Each cell is a periodic stack of 200 to 350 atoms or so, and a charge's images are corrected for in a model of layered dielectrics. Each charge has the lowest form that a search found near that site with the charge kept at the defect. Where a level lies outside the stack's gap, one of its charges is only metastable, and may lie several eV over a form that gives its carrier to the bands. A layer's band edges are calculated apart, in the same functional on a k-mesh, and lined up by the potential at its inner atoms. They are the bulk material's, and lack a thin layer's confinement, though a monolayer's are those of the lone sheet. A crystal's have r²SCAN's shift from spin–orbit coupling, which nothing else has, and a glass's lie in the tails of its bands. Against 10 measured levels of dangling bonds at Si and SiC under SiO₂, HSE06 was 0.58 eV off on average (28% of the gap). That failed our check, as it did no better between like cases than predicting no change. On Si its +1/0 levels were on average 0.31 eV too low (28%), and its 0/−1 levels 0.13 eV too high (12%). On SiC those of a C adatom over a second-layer C, which may not be the measured centre, were 2.01 eV too high (62%). Against 46 measured levels of main-group defects in bulk crystals, placed in the middle of such stacks' channels, HSE06 gave a value for 43, and was 0.13 eV off on average (7% of the gap). That missed our marks, but beat predicting no change between like cases. Against 24 measured levels of transition metals placed likewise, HSE06 was 0.18 eV off on average (13% of the gap). That passed our check. Against 7 measured valence offsets of heterojunctions, HSE06 was 0.12 eV off on average (23% of their size). That missed our marks, but beat predicting no change between like cases. HSE06's isotropic hyperfine couplings were a median of 22% from 9 measured ones. That missed our marks, but beat predicting no change between like cases."], "members": [{"member": "6.1 Å into the Al₀.₂₅Ga₀.₇₅N from interface 2, the N face, (000-1), of GaN against Al₀.₂₅Ga₀.₇₅N (at Al243, which was bonded to four N)", "note": "In HSE06's charge +4, +3 and +2 a neighbouring N has moved into the vacant site and left its own, which makes another defect. So a level between such a charge and another joins two different defects. In a cell of twice the area, charge −3 relaxed to other bonds, which is part of its change there.", "HSE06": 7.22, "HISS": 6.87, "r²SCAN": 9.1}, {"member": "3.5 Å into the Al₀.₂₅Ga₀.₇₅N from interface 2, the N face, (000-1), of GaN against Al₀.₂₅Ga₀.₇₅N (at Al274, which was bonded to four N)", "note": "In HSE06's charge +4, +3 and +2 a neighbouring N has moved into the vacant site and left its own, which makes another defect. So a level between such a charge and another joins two different defects. ", "HSE06": 7.23, "HISS": 6.88, "r²SCAN": 9.1}, {"member": "1.0 Å into the Al₀.₂₅Ga₀.₇₅N from interface 2, the N face, (000-1), of GaN against Al₀.₂₅Ga₀.₇₅N (at Al307, which was bonded to four N)", "note": "In HSE06's charge +4, +3 and +2 a neighbouring N has moved into the vacant site and left its own, which makes another defect. So a level between such a charge and another joins two different defects. In charge +4 the atoms ended in different forms in HSE06 and r²SCAN, so part of their difference is one of structure. ", "HSE06": 7.17, "HISS": 6.82, "r²SCAN": 9.04}], "agreement": {"margin": 0.05, "all methods": {"on_each_member's_sign": {"agree": 3, "disagree": 0}, "on_each_pair's_order": {"agree": 1, "disagree": 0, "too_close_to_tell": 2}}, "HISS against HSE06": {"on_each_member's_sign": {"agree": 3, "disagree": 0}, "on_each_pair's_order": {"agree": 1, "disagree": 0, "too_close_to_tell": 2}, "mean_difference": -0.35, "mean_absolute_difference_as_percent_of_the_mean_size": 4.9, "mean_absolute_difference_in_changes_between_members_as_percent_of_their_mean_size": null}, "r²SCAN against HSE06": {"on_each_member's_sign": {"agree": 3, "disagree": 0}, "on_each_pair's_order": {"agree": 1, "disagree": 0, "too_close_to_tell": 2}, "mean_difference": 1.87, "mean_absolute_difference_as_percent_of_the_mean_size": 26.0, "mean_absolute_difference_in_changes_between_members_as_percent_of_their_mean_size": null}}}, {"quantity": "the formation energy of charge +2, in eV, with atoms exchanged with their elements and the Fermi level at the valence edge of GaN", "methods_and_checks": ["Plane-wave PAW DFT, with waves that fade out about a cutoff of 510 eV and end at 561, the one k-point (¼, ¼, ¼) and 0.01 eV of Gaussian smearing. The meta-GGA r²SCAN and the screened hybrid HSE06 each relaxed all the atoms, at a fixed lattice. Each cell is a periodic stack of 200 to 350 atoms or so, and a charge's images are corrected for in a model of layered dielectrics. Each charge has the lowest form that a search found near that site with the charge kept at the defect. Where a level lies outside the stack's gap, one of its charges is only metastable, and may lie several eV over a form that gives its carrier to the bands. A layer's band edges are calculated apart, in the same functional on a k-mesh, and lined up by the potential at its inner atoms. They are the bulk material's, and lack a thin layer's confinement, though a monolayer's are those of the lone sheet. A crystal's have r²SCAN's shift from spin–orbit coupling, which nothing else has, and a glass's lie in the tails of its bands. Against 10 measured levels of dangling bonds at Si and SiC under SiO₂, HSE06 was 0.58 eV off on average (28% of the gap). That failed our check, as it did no better between like cases than predicting no change. On Si its +1/0 levels were on average 0.31 eV too low (28%), and its 0/−1 levels 0.13 eV too high (12%). On SiC those of a C adatom over a second-layer C, which may not be the measured centre, were 2.01 eV too high (62%). Against 46 measured levels of main-group defects in bulk crystals, placed in the middle of such stacks' channels, HSE06 gave a value for 43, and was 0.13 eV off on average (7% of the gap). That missed our marks, but beat predicting no change between like cases. Against 24 measured levels of transition metals placed likewise, HSE06 was 0.18 eV off on average (13% of the gap). That passed our check. Against 7 measured valence offsets of heterojunctions, HSE06 was 0.12 eV off on average (23% of their size). That missed our marks, but beat predicting no change between like cases. HSE06's isotropic hyperfine couplings were a median of 22% from 9 measured ones. That missed our marks, but beat predicting no change between like cases."], "members": [{"member": "6.1 Å into the Al₀.₂₅Ga₀.₇₅N from interface 2, the N face, (000-1), of GaN against Al₀.₂₅Ga₀.₇₅N (at Al243, which was bonded to four N)", "note": "In HSE06's charge +4, +3 and +2 a neighbouring N has moved into the vacant site and left its own, which makes another defect. So a level between such a charge and another joins two different defects. In a cell of twice the area, charge −3 relaxed to other bonds, which is part of its change there.", "HSE06": 8.14, "HISS": 8.42, "r²SCAN": 9.46}, {"member": "3.5 Å into the Al₀.₂₅Ga₀.₇₅N from interface 2, the N face, (000-1), of GaN against Al₀.₂₅Ga₀.₇₅N (at Al274, which was bonded to four N)", "note": "In HSE06's charge +4, +3 and +2 a neighbouring N has moved into the vacant site and left its own, which makes another defect. So a level between such a charge and another joins two different defects. ", "HSE06": 8.09, "HISS": 8.37, "r²SCAN": 9.41}, {"member": "1.0 Å into the Al₀.₂₅Ga₀.₇₅N from interface 2, the N face, (000-1), of GaN against Al₀.₂₅Ga₀.₇₅N (at Al307, which was bonded to four N)", "note": "In HSE06's charge +4, +3 and +2 a neighbouring N has moved into the vacant site and left its own, which makes another defect. So a level between such a charge and another joins two different defects. In charge +4 the atoms ended in different forms in HSE06 and r²SCAN, so part of their difference is one of structure. ", "HSE06": 8.1, "HISS": 8.38, "r²SCAN": 9.41}], "agreement": {"margin": 0.05, "all methods": {"on_each_member's_sign": {"agree": 3, "disagree": 0}, "on_each_pair's_order": {"agree": 0, "disagree": 0, "too_close_to_tell": 3}}, "HISS against HSE06": {"on_each_member's_sign": {"agree": 3, "disagree": 0}, "on_each_pair's_order": {"agree": 0, "disagree": 0, "too_close_to_tell": 3}, "mean_difference": 0.28, "mean_absolute_difference_as_percent_of_the_mean_size": 3.5, "mean_absolute_difference_in_changes_between_members_as_percent_of_their_mean_size": null}, "r²SCAN against HSE06": {"on_each_member's_sign": {"agree": 3, "disagree": 0}, "on_each_pair's_order": {"agree": 0, "disagree": 0, "too_close_to_tell": 3}, "mean_difference": 1.32, "mean_absolute_difference_as_percent_of_the_mean_size": 16.2, "mean_absolute_difference_in_changes_between_members_as_percent_of_their_mean_size": null}}}, {"quantity": "the formation energy of charge +1, in eV, with atoms exchanged with their elements and the Fermi level at the valence edge of GaN", "methods_and_checks": ["Plane-wave PAW DFT, with waves that fade out about a cutoff of 510 eV and end at 561, the one k-point (¼, ¼, ¼) and 0.01 eV of Gaussian smearing. The meta-GGA r²SCAN and the screened hybrid HSE06 each relaxed all the atoms, at a fixed lattice. Each cell is a periodic stack of 200 to 350 atoms or so, and a charge's images are corrected for in a model of layered dielectrics. Each charge has the lowest form that a search found near that site with the charge kept at the defect. Where a level lies outside the stack's gap, one of its charges is only metastable, and may lie several eV over a form that gives its carrier to the bands. A layer's band edges are calculated apart, in the same functional on a k-mesh, and lined up by the potential at its inner atoms. They are the bulk material's, and lack a thin layer's confinement, though a monolayer's are those of the lone sheet. A crystal's have r²SCAN's shift from spin–orbit coupling, which nothing else has, and a glass's lie in the tails of its bands. Against 10 measured levels of dangling bonds at Si and SiC under SiO₂, HSE06 was 0.58 eV off on average (28% of the gap). That failed our check, as it did no better between like cases than predicting no change. On Si its +1/0 levels were on average 0.31 eV too low (28%), and its 0/−1 levels 0.13 eV too high (12%). On SiC those of a C adatom over a second-layer C, which may not be the measured centre, were 2.01 eV too high (62%). Against 46 measured levels of main-group defects in bulk crystals, placed in the middle of such stacks' channels, HSE06 gave a value for 43, and was 0.13 eV off on average (7% of the gap). That missed our marks, but beat predicting no change between like cases. Against 24 measured levels of transition metals placed likewise, HSE06 was 0.18 eV off on average (13% of the gap). That passed our check. Against 7 measured valence offsets of heterojunctions, HSE06 was 0.12 eV off on average (23% of their size). That missed our marks, but beat predicting no change between like cases. HSE06's isotropic hyperfine couplings were a median of 22% from 9 measured ones. That missed our marks, but beat predicting no change between like cases."], "members": [{"member": "6.1 Å into the Al₀.₂₅Ga₀.₇₅N from interface 2, the N face, (000-1), of GaN against Al₀.₂₅Ga₀.₇₅N (at Al243, which was bonded to four N)", "note": "In HSE06's charge +4, +3 and +2 a neighbouring N has moved into the vacant site and left its own, which makes another defect. So a level between such a charge and another joins two different defects. In a cell of twice the area, charge −3 relaxed to other bonds, which is part of its change there.", "HSE06": 9.08, "HISS": 8.73, "r²SCAN": 9.39}, {"member": "3.5 Å into the Al₀.₂₅Ga₀.₇₅N from interface 2, the N face, (000-1), of GaN against Al₀.₂₅Ga₀.₇₅N (at Al274, which was bonded to four N)", "note": "In HSE06's charge +4, +3 and +2 a neighbouring N has moved into the vacant site and left its own, which makes another defect. So a level between such a charge and another joins two different defects. ", "HSE06": 9.05, "HISS": 8.7, "r²SCAN": 9.37}, {"member": "1.0 Å into the Al₀.₂₅Ga₀.₇₅N from interface 2, the N face, (000-1), of GaN against Al₀.₂₅Ga₀.₇₅N (at Al307, which was bonded to four N)", "note": "In HSE06's charge +4, +3 and +2 a neighbouring N has moved into the vacant site and left its own, which makes another defect. So a level between such a charge and another joins two different defects. In charge +4 the atoms ended in different forms in HSE06 and r²SCAN, so part of their difference is one of structure. ", "HSE06": 9.04, "HISS": 8.67, "r²SCAN": 9.36}], "agreement": {"margin": 0.05, "all methods": {"on_each_member's_sign": {"agree": 3, "disagree": 0}, "on_each_pair's_order": {"agree": 0, "disagree": 0, "too_close_to_tell": 3}}, "HISS against HSE06": {"on_each_member's_sign": {"agree": 3, "disagree": 0}, "on_each_pair's_order": {"agree": 0, "disagree": 0, "too_close_to_tell": 3}, "mean_difference": -0.357, "mean_absolute_difference_as_percent_of_the_mean_size": 3.9, "mean_absolute_difference_in_changes_between_members_as_percent_of_their_mean_size": null}, "r²SCAN against HSE06": {"on_each_member's_sign": {"agree": 3, "disagree": 0}, "on_each_pair's_order": {"agree": 0, "disagree": 0, "too_close_to_tell": 3}, "mean_difference": 0.317, "mean_absolute_difference_as_percent_of_the_mean_size": 3.5, "mean_absolute_difference_in_changes_between_members_as_percent_of_their_mean_size": null}}}, {"quantity": "the formation energy of charge 0, in eV, with atoms exchanged with their elements", "methods_and_checks": ["Plane-wave PAW DFT, with waves that fade out about a cutoff of 510 eV and end at 561, the one k-point (¼, ¼, ¼) and 0.01 eV of Gaussian smearing. The meta-GGA r²SCAN and the screened hybrid HSE06 each relaxed all the atoms, at a fixed lattice. Each cell is a periodic stack of 200 to 350 atoms or so, and a charge's images are corrected for in a model of layered dielectrics. Each charge has the lowest form that a search found near that site with the charge kept at the defect. Where a level lies outside the stack's gap, one of its charges is only metastable, and may lie several eV over a form that gives its carrier to the bands. A layer's band edges are calculated apart, in the same functional on a k-mesh, and lined up by the potential at its inner atoms. They are the bulk material's, and lack a thin layer's confinement, though a monolayer's are those of the lone sheet. A crystal's have r²SCAN's shift from spin–orbit coupling, which nothing else has, and a glass's lie in the tails of its bands. Against 10 measured levels of dangling bonds at Si and SiC under SiO₂, HSE06 was 0.58 eV off on average (28% of the gap). That failed our check, as it did no better between like cases than predicting no change. On Si its +1/0 levels were on average 0.31 eV too low (28%), and its 0/−1 levels 0.13 eV too high (12%). On SiC those of a C adatom over a second-layer C, which may not be the measured centre, were 2.01 eV too high (62%). Against 46 measured levels of main-group defects in bulk crystals, placed in the middle of such stacks' channels, HSE06 gave a value for 43, and was 0.13 eV off on average (7% of the gap). That missed our marks, but beat predicting no change between like cases. Against 24 measured levels of transition metals placed likewise, HSE06 was 0.18 eV off on average (13% of the gap). That passed our check. Against 7 measured valence offsets of heterojunctions, HSE06 was 0.12 eV off on average (23% of their size). That missed our marks, but beat predicting no change between like cases. HSE06's isotropic hyperfine couplings were a median of 22% from 9 measured ones. That missed our marks, but beat predicting no change between like cases."], "members": [{"member": "6.1 Å into the Al₀.₂₅Ga₀.₇₅N from interface 2, the N face, (000-1), of GaN against Al₀.₂₅Ga₀.₇₅N (at Al243, which was bonded to four N)", "note": "In HSE06's charge +4, +3 and +2 a neighbouring N has moved into the vacant site and left its own, which makes another defect. So a level between such a charge and another joins two different defects. In a cell of twice the area, charge −3 relaxed to other bonds, which is part of its change there.", "HSE06": 9.72, "HISS": 10.1, "r²SCAN": 9.37}, {"member": "3.5 Å into the Al₀.₂₅Ga₀.₇₅N from interface 2, the N face, (000-1), of GaN against Al₀.₂₅Ga₀.₇₅N (at Al274, which was bonded to four N)", "note": "In HSE06's charge +4, +3 and +2 a neighbouring N has moved into the vacant site and left its own, which makes another defect. So a level between such a charge and another joins two different defects. ", "HSE06": 9.72, "HISS": 10.09, "r²SCAN": 9.36}, {"member": "1.0 Å into the Al₀.₂₅Ga₀.₇₅N from interface 2, the N face, (000-1), of GaN against Al₀.₂₅Ga₀.₇₅N (at Al307, which was bonded to four N)", "note": "In HSE06's charge +4, +3 and +2 a neighbouring N has moved into the vacant site and left its own, which makes another defect. So a level between such a charge and another joins two different defects. In charge +4 the atoms ended in different forms in HSE06 and r²SCAN, so part of their difference is one of structure. ", "HSE06": 9.72, "HISS": 10.09, "r²SCAN": 9.37}], "agreement": {"margin": 0.05, "all methods": {"on_each_member's_sign": {"agree": 3, "disagree": 0}, "on_each_pair's_order": {"agree": 0, "disagree": 0, "too_close_to_tell": 3}}, "HISS against HSE06": {"on_each_member's_sign": {"agree": 3, "disagree": 0}, "on_each_pair's_order": {"agree": 0, "disagree": 0, "too_close_to_tell": 3}, "mean_difference": 0.373, "mean_absolute_difference_as_percent_of_the_mean_size": 3.8, "mean_absolute_difference_in_changes_between_members_as_percent_of_their_mean_size": null}, "r²SCAN against HSE06": {"on_each_member's_sign": {"agree": 3, "disagree": 0}, "on_each_pair's_order": {"agree": 0, "disagree": 0, "too_close_to_tell": 3}, "mean_difference": -0.353, "mean_absolute_difference_as_percent_of_the_mean_size": 3.6, "mean_absolute_difference_in_changes_between_members_as_percent_of_their_mean_size": null}}}, {"quantity": "the formation energy of charge −1, in eV, with atoms exchanged with their elements and the Fermi level at the valence edge of GaN", "methods_and_checks": ["Plane-wave PAW DFT, with waves that fade out about a cutoff of 510 eV and end at 561, the one k-point (¼, ¼, ¼) and 0.01 eV of Gaussian smearing. The meta-GGA r²SCAN and the screened hybrid HSE06 each relaxed all the atoms, at a fixed lattice. Each cell is a periodic stack of 200 to 350 atoms or so, and a charge's images are corrected for in a model of layered dielectrics. Each charge has the lowest form that a search found near that site with the charge kept at the defect. Where a level lies outside the stack's gap, one of its charges is only metastable, and may lie several eV over a form that gives its carrier to the bands. A layer's band edges are calculated apart, in the same functional on a k-mesh, and lined up by the potential at its inner atoms. They are the bulk material's, and lack a thin layer's confinement, though a monolayer's are those of the lone sheet. A crystal's have r²SCAN's shift from spin–orbit coupling, which nothing else has, and a glass's lie in the tails of its bands. Against 10 measured levels of dangling bonds at Si and SiC under SiO₂, HSE06 was 0.58 eV off on average (28% of the gap). That failed our check, as it did no better between like cases than predicting no change. On Si its +1/0 levels were on average 0.31 eV too low (28%), and its 0/−1 levels 0.13 eV too high (12%). On SiC those of a C adatom over a second-layer C, which may not be the measured centre, were 2.01 eV too high (62%). Against 46 measured levels of main-group defects in bulk crystals, placed in the middle of such stacks' channels, HSE06 gave a value for 43, and was 0.13 eV off on average (7% of the gap). That missed our marks, but beat predicting no change between like cases. Against 24 measured levels of transition metals placed likewise, HSE06 was 0.18 eV off on average (13% of the gap). That passed our check. Against 7 measured valence offsets of heterojunctions, HSE06 was 0.12 eV off on average (23% of their size). That missed our marks, but beat predicting no change between like cases. HSE06's isotropic hyperfine couplings were a median of 22% from 9 measured ones. That missed our marks, but beat predicting no change between like cases."], "members": [{"member": "6.1 Å into the Al₀.₂₅Ga₀.₇₅N from interface 2, the N face, (000-1), of GaN against Al₀.₂₅Ga₀.₇₅N (at Al243, which was bonded to four N)", "note": "In HSE06's charge +4, +3 and +2 a neighbouring N has moved into the vacant site and left its own, which makes another defect. So a level between such a charge and another joins two different defects. In a cell of twice the area, charge −3 relaxed to other bonds, which is part of its change there.", "HSE06": 11.07, "HISS": 11.71, "r²SCAN": 10.27}, {"member": "3.5 Å into the Al₀.₂₅Ga₀.₇₅N from interface 2, the N face, (000-1), of GaN against Al₀.₂₅Ga₀.₇₅N (at Al274, which was bonded to four N)", "note": "In HSE06's charge +4, +3 and +2 a neighbouring N has moved into the vacant site and left its own, which makes another defect. So a level between such a charge and another joins two different defects. ", "HSE06": 11.09, "HISS": 11.72, "r²SCAN": 10.29}, {"member": "1.0 Å into the Al₀.₂₅Ga₀.₇₅N from interface 2, the N face, (000-1), of GaN against Al₀.₂₅Ga₀.₇₅N (at Al307, which was bonded to four N)", "note": "In HSE06's charge +4, +3 and +2 a neighbouring N has moved into the vacant site and left its own, which makes another defect. So a level between such a charge and another joins two different defects. In charge +4 the atoms ended in different forms in HSE06 and r²SCAN, so part of their difference is one of structure. ", "HSE06": 11.1, "HISS": 11.69, "r²SCAN": 10.31}], "agreement": {"margin": 0.05, "all methods": {"on_each_member's_sign": {"agree": 3, "disagree": 0}, "on_each_pair's_order": {"agree": 0, "disagree": 0, "too_close_to_tell": 3}}, "HISS against HSE06": {"on_each_member's_sign": {"agree": 3, "disagree": 0}, "on_each_pair's_order": {"agree": 0, "disagree": 0, "too_close_to_tell": 3}, "mean_difference": 0.62, "mean_absolute_difference_as_percent_of_the_mean_size": 5.6, "mean_absolute_difference_in_changes_between_members_as_percent_of_their_mean_size": null}, "r²SCAN against HSE06": {"on_each_member's_sign": {"agree": 3, "disagree": 0}, "on_each_pair's_order": {"agree": 0, "disagree": 0, "too_close_to_tell": 3}, "mean_difference": -0.797, "mean_absolute_difference_as_percent_of_the_mean_size": 7.2, "mean_absolute_difference_in_changes_between_members_as_percent_of_their_mean_size": null}}}, {"quantity": "the formation energy of charge −2, in eV, with atoms exchanged with their elements and the Fermi level at the valence edge of GaN", "methods_and_checks": ["Plane-wave PAW DFT, with waves that fade out about a cutoff of 510 eV and end at 561, the one k-point (¼, ¼, ¼) and 0.01 eV of Gaussian smearing. The meta-GGA r²SCAN and the screened hybrid HSE06 each relaxed all the atoms, at a fixed lattice. Each cell is a periodic stack of 200 to 350 atoms or so, and a charge's images are corrected for in a model of layered dielectrics. Each charge has the lowest form that a search found near that site with the charge kept at the defect. Where a level lies outside the stack's gap, one of its charges is only metastable, and may lie several eV over a form that gives its carrier to the bands. A layer's band edges are calculated apart, in the same functional on a k-mesh, and lined up by the potential at its inner atoms. They are the bulk material's, and lack a thin layer's confinement, though a monolayer's are those of the lone sheet. A crystal's have r²SCAN's shift from spin–orbit coupling, which nothing else has, and a glass's lie in the tails of its bands. Against 10 measured levels of dangling bonds at Si and SiC under SiO₂, HSE06 was 0.58 eV off on average (28% of the gap). That failed our check, as it did no better between like cases than predicting no change. On Si its +1/0 levels were on average 0.31 eV too low (28%), and its 0/−1 levels 0.13 eV too high (12%). On SiC those of a C adatom over a second-layer C, which may not be the measured centre, were 2.01 eV too high (62%). Against 46 measured levels of main-group defects in bulk crystals, placed in the middle of such stacks' channels, HSE06 gave a value for 43, and was 0.13 eV off on average (7% of the gap). That missed our marks, but beat predicting no change between like cases. Against 24 measured levels of transition metals placed likewise, HSE06 was 0.18 eV off on average (13% of the gap). That passed our check. Against 7 measured valence offsets of heterojunctions, HSE06 was 0.12 eV off on average (23% of their size). That missed our marks, but beat predicting no change between like cases. HSE06's isotropic hyperfine couplings were a median of 22% from 9 measured ones. That missed our marks, but beat predicting no change between like cases."], "members": [{"member": "6.1 Å into the Al₀.₂₅Ga₀.₇₅N from interface 2, the N face, (000-1), of GaN against Al₀.₂₅Ga₀.₇₅N (at Al243, which was bonded to four N)", "note": "In HSE06's charge +4, +3 and +2 a neighbouring N has moved into the vacant site and left its own, which makes another defect. So a level between such a charge and another joins two different defects. In a cell of twice the area, charge −3 relaxed to other bonds, which is part of its change there.", "HSE06": 12.82, "HISS": 13.87, "r²SCAN": 11.57}, {"member": "3.5 Å into the Al₀.₂₅Ga₀.₇₅N from interface 2, the N face, (000-1), of GaN against Al₀.₂₅Ga₀.₇₅N (at Al274, which was bonded to four N)", "note": "In HSE06's charge +4, +3 and +2 a neighbouring N has moved into the vacant site and left its own, which makes another defect. So a level between such a charge and another joins two different defects. ", "HSE06": 12.85, "HISS": 13.9, "r²SCAN": 11.59}, {"member": "1.0 Å into the Al₀.₂₅Ga₀.₇₅N from interface 2, the N face, (000-1), of GaN against Al₀.₂₅Ga₀.₇₅N (at Al307, which was bonded to four N)", "note": "In HSE06's charge +4, +3 and +2 a neighbouring N has moved into the vacant site and left its own, which makes another defect. So a level between such a charge and another joins two different defects. In charge +4 the atoms ended in different forms in HSE06 and r²SCAN, so part of their difference is one of structure. ", "HSE06": 12.86, "HISS": 13.9, "r²SCAN": 11.61}], "agreement": {"margin": 0.05, "all methods": {"on_each_member's_sign": {"agree": 3, "disagree": 0}, "on_each_pair's_order": {"agree": 0, "disagree": 0, "too_close_to_tell": 3}}, "HISS against HSE06": {"on_each_member's_sign": {"agree": 3, "disagree": 0}, "on_each_pair's_order": {"agree": 0, "disagree": 0, "too_close_to_tell": 3}, "mean_difference": 1.05, "mean_absolute_difference_as_percent_of_the_mean_size": 8.1, "mean_absolute_difference_in_changes_between_members_as_percent_of_their_mean_size": null}, "r²SCAN against HSE06": {"on_each_member's_sign": {"agree": 3, "disagree": 0}, "on_each_pair's_order": {"agree": 0, "disagree": 0, "too_close_to_tell": 3}, "mean_difference": -1.25, "mean_absolute_difference_as_percent_of_the_mean_size": 9.8, "mean_absolute_difference_in_changes_between_members_as_percent_of_their_mean_size": null}}}, {"quantity": "the formation energy of charge −3, in eV, with atoms exchanged with their elements and the Fermi level at the valence edge of GaN", "methods_and_checks": ["Plane-wave PAW DFT, with waves that fade out about a cutoff of 510 eV and end at 561, the one k-point (¼, ¼, ¼) and 0.01 eV of Gaussian smearing. The meta-GGA r²SCAN and the screened hybrid HSE06 each relaxed all the atoms, at a fixed lattice. Each cell is a periodic stack of 200 to 350 atoms or so, and a charge's images are corrected for in a model of layered dielectrics. Each charge has the lowest form that a search found near that site with the charge kept at the defect. Where a level lies outside the stack's gap, one of its charges is only metastable, and may lie several eV over a form that gives its carrier to the bands. A layer's band edges are calculated apart, in the same functional on a k-mesh, and lined up by the potential at its inner atoms. They are the bulk material's, and lack a thin layer's confinement, though a monolayer's are those of the lone sheet. A crystal's have r²SCAN's shift from spin–orbit coupling, which nothing else has, and a glass's lie in the tails of its bands. Against 10 measured levels of dangling bonds at Si and SiC under SiO₂, HSE06 was 0.58 eV off on average (28% of the gap). That failed our check, as it did no better between like cases than predicting no change. On Si its +1/0 levels were on average 0.31 eV too low (28%), and its 0/−1 levels 0.13 eV too high (12%). On SiC those of a C adatom over a second-layer C, which may not be the measured centre, were 2.01 eV too high (62%). Against 46 measured levels of main-group defects in bulk crystals, placed in the middle of such stacks' channels, HSE06 gave a value for 43, and was 0.13 eV off on average (7% of the gap). That missed our marks, but beat predicting no change between like cases. Against 24 measured levels of transition metals placed likewise, HSE06 was 0.18 eV off on average (13% of the gap). That passed our check. Against 7 measured valence offsets of heterojunctions, HSE06 was 0.12 eV off on average (23% of their size). That missed our marks, but beat predicting no change between like cases. HSE06's isotropic hyperfine couplings were a median of 22% from 9 measured ones. That missed our marks, but beat predicting no change between like cases."], "members": [{"member": "6.1 Å into the Al₀.₂₅Ga₀.₇₅N from interface 2, the N face, (000-1), of GaN against Al₀.₂₅Ga₀.₇₅N (at Al243, which was bonded to four N)", "note": "In HSE06's charge +4, +3 and +2 a neighbouring N has moved into the vacant site and left its own, which makes another defect. So a level between such a charge and another joins two different defects. In a cell of twice the area, charge −3 relaxed to other bonds, which is part of its change there.", "HSE06": 14.87, "HISS": 16.39, "r²SCAN": 13.17}, {"member": "3.5 Å into the Al₀.₂₅Ga₀.₇₅N from interface 2, the N face, (000-1), of GaN against Al₀.₂₅Ga₀.₇₅N (at Al274, which was bonded to four N)", "note": "In HSE06's charge +4, +3 and +2 a neighbouring N has moved into the vacant site and left its own, which makes another defect. So a level between such a charge and another joins two different defects. ", "HSE06": 15.01, "HISS": 16.53, "r²SCAN": 13.28}, {"member": "1.0 Å into the Al₀.₂₅Ga₀.₇₅N from interface 2, the N face, (000-1), of GaN against Al₀.₂₅Ga₀.₇₅N (at Al307, which was bonded to four N)", "note": "In HSE06's charge +4, +3 and +2 a neighbouring N has moved into the vacant site and left its own, which makes another defect. So a level between such a charge and another joins two different defects. In charge +4 the atoms ended in different forms in HSE06 and r²SCAN, so part of their difference is one of structure. ", "HSE06": 15.03, "HISS": 16.54, "r²SCAN": 13.31}], "agreement": {"margin": 0.05, "all methods": {"on_each_member's_sign": {"agree": 3, "disagree": 0}, "on_each_pair's_order": {"agree": 2, "disagree": 0, "too_close_to_tell": 1}}, "HISS against HSE06": {"on_each_member's_sign": {"agree": 3, "disagree": 0}, "on_each_pair's_order": {"agree": 2, "disagree": 0, "too_close_to_tell": 1}, "mean_difference": 1.52, "mean_absolute_difference_as_percent_of_the_mean_size": 10.1, "mean_absolute_difference_in_changes_between_members_as_percent_of_their_mean_size": 6.3}, "r²SCAN against HSE06": {"on_each_member's_sign": {"agree": 3, "disagree": 0}, "on_each_pair's_order": {"agree": 2, "disagree": 0, "too_close_to_tell": 1}, "mean_difference": -1.72, "mean_absolute_difference_as_percent_of_the_mean_size": 11.5, "mean_absolute_difference_in_changes_between_members_as_percent_of_their_mean_size": 18.8}}}]}